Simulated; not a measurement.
{"formula": "Sr8ON4", "space_group": "F-43m", "property": "Bader charges", "method": {"name": "r²SCAN+rVV10, with Bader's analysis of the density", "program": "our DFT code", "known_error": "In our tests on over 100 crystals, our DFT code's and VASP's mean charges of an element differed by 0.01 e in the median, and by about 0.3 e at most, in perchlorates, where our DFT code's match a calculation with all the electrons."}, "notes": ["Sites are numbered by element in the order of the structure's list, and are given only where an element's atoms differ by 0.05 e or more.", "A Bader charge is not an oxidation state: in a salt it's usually smaller, and in an alloy it also counts how the atoms share the space.", "Our own script averages the atoms' charges, and gives any maximum of the density on a bond between two like atoms of a non-metal or metalloid to those atoms."], "caution": "The crystal's structure or ground state is in some doubt; see the notes after the results.", "structure": {"cell": {"a": 10.899}, "sites": [["Sr", "16e", 0.1337, 0.1337, 0.1337], ["Sr", "16e", 0.6107, 0.6107, 0.6107], ["O", "4a", 0, 0, 0], ["N", "16e", 0.377, 0.377, 0.377]], "relaxed_in": "r²SCAN+rVV10", "starting_structure": "a calculated one from the Alexandria database"}, "values": {"mean_charges_e": {"Sr": 1.29, "O": -1.61, "N": -2.0}, "charges_of_unlike_sites_e": {"Sr1": 1.39, "Sr2": 1.19}, "mean_basin_volumes_Å3": {"Sr": 23.5, "O": 26.0, "N": 22.9}, "electrons_outside_the_atoms_per_formula_unit": 0.72}, "ground_state": {"method": "r²SCAN+rVV10", "program": "our DFT code", "energy_above_hull_meV_per_atom": 62, "magnetic_order": "none"}, "notes_on_the_results": {"notes": ["The density has maxima away from the nuclei, whose 0.72 electrons per formula unit belong to no atom.", "The basins leave out 6% of the cell, where the density is under 0.001 electrons per bohr³ or belongs to no atom.", "The remaining notes are on the crystal's structure and ground state.", "At its size, the gap in r²SCAN+rVV10 is typically 20 to 40% too narrow, by our tests, and can be under half the real one."]}, "run_times": {"this_property": ["Our DFT code, r²SCAN+rVV10 single point with Bader charges (13 atoms, 5×5×5 k-mesh): 23 s on 4 vCPUs (AMD EPYC)."]}}